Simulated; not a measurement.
{"formula": "RbGeI3", "space_group": "Pna2_1", "property": "Bader charges", "method": {"name": "r²SCAN+rVV10, with Bader's analysis of the density", "program": "our DFT code", "known_error": "In our tests on over 100 crystals, our DFT code's and VASP's mean charges of an element differed by 0.01 e in the median, and by about 0.3 e at most, in perchlorates, where our DFT code's match a calculation with all the electrons."}, "notes": ["A Bader charge is not an oxidation state: in a salt it's usually smaller, and in an alloy it also counts how the atoms share the space.", "Our own script averages the atoms' charges, and gives any maximum of the density on a bond between two like atoms of a non-metal or metalloid to those atoms.", "The values leave out spin–orbit coupling.", "The remaining notes are on the crystal's structure and ground state.", "The gap of a halide in r²SCAN+rVV10 is typically 25 to 35% too narrow, by our tests.", "With spin–orbit coupling a gap in r²SCAN+rVV10 is usually too narrow, so it needn't be nearer the real one than the gap without."], "caution": "The crystal's structure or ground state is in some doubt; see the notes after the results.", "structure": {"cell": {"a": 8.651, "b": 7.94, "c": 11.835}, "sites": [["Rb", "4a", 0.0927, 0.0416, 0], ["Ge", "4a", 0.0352, 0.5207, 0.2287], ["I", "4a", 0.0051, 0.5852, 1.0009], ["I", "4a", 0.1883, 0.8137, 0.2854], ["I", "4a", 0.1996, 0.8226, 0.7108]], "relaxed_in": "r²SCAN+rVV10", "starting_structure": "a calculated one from the Materials Cloud three-dimensional crystals database, as copied in the data set Massive Atomic Diversity"}, "values": {"mean_charges_e": {"Rb": 0.84, "Ge": 0.72, "I": -0.52}, "mean_basin_volumes_Å3": {"Rb": 30.0, "Ge": 20.7, "I": 50.4}}, "ground_state": {"method": "r²SCAN+rVV10", "program": "our DFT code", "energy_above_hull_meV_per_atom": 9, "magnetic_order": "none"}, "notes_on_the_results": {"notes": ["The remaining notes are on the crystal's structure and ground state.", "The crystal lies 9 meV per atom above another structure of this formula, one from the Materials Project in space group P2_12_12_1.", "The ground state's band edges weren't searched for again with spin–orbit coupling, so its gap with that may be too wide."]}, "run_times": {"this_property": ["Our DFT code, r²SCAN+rVV10 single point with Bader charges (20 atoms, 72 k-points): 21 s on 16 vCPUs (AMD EPYC)."]}}